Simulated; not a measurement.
{"formula": "Ba6Te3SeBr2", "space_group": "C2/m", "property": "Bader charges", "method": {"name": "r²SCAN+rVV10, with Bader's analysis of the density", "program": "our DFT code", "known_error": "In our tests on over 100 crystals, our DFT code's and VASP's mean charges of an element differed by 0.01 e in the median, and by about 0.3 e at most, in perchlorates, where our DFT code's match a calculation with all the electrons."}, "notes": ["A Bader charge is not an oxidation state: in a salt it's usually smaller, and in an alloy it also counts how the atoms share the space.", "Our own script averages the atoms' charges, and gives any maximum of the density on a bond between two like atoms of a non-metal or metalloid to those atoms.", "Electrons between the atoms, as in an electride, count as an atom's unless the density has a maximum there.", "The values leave out spin–orbit coupling."], "structure": {"cell": {"a": 8.378, "b": 14.498, "c": 8.213, "beta": 109.79}, "sites": [["Ba", "4i", 0.2599, 0, 0.747], ["Ba", "8j", 0.2427, 0.3386, 0.7439], ["Te", "2a", 0, 0, 0], ["Te", "4g", 0, 0.3294, 0], ["Se", "2d", 0, 0.5, 0.5], ["Br", "4h", 0, 0.1657, 0.5]], "relaxed_in": "r²SCAN+rVV10", "starting_structure": "a calculated one from the Alexandria database"}, "values": {"mean_charges_e": {"Ba": 1.32, "Te": -1.5, "Se": -1.55, "Br": -0.93}, "mean_basin_volumes_Å3": {"Ba": 30.3, "Te": 53.4, "Se": 44.7, "Br": 41.4}}, "ground_state": {"method": "r²SCAN+rVV10", "program": "our DFT code", "energy_above_hull_meV_per_atom": 10, "magnetic_order": "none"}, "repeats": [{"of": "Bader's analysis", "report": ["The program critic2 divided VASP's r²SCAN+rVV10 density of our DFT code's structure among the atoms by Bader's method.", "Bader charges, in e, as each element's mean: Ba +1.31, Te −1.49, Se −1.54 and Br −0.92."]}], "run_times": {"this_property": ["Our DFT code, r²SCAN+rVV10 single point with Bader charges (12 atoms, 6×6×6 k-mesh): 35 s on 16 vCPUs (Intel Xeon)."]}}